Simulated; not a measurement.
{"formula": "V3O4F2", "space_group": "P-1", "property": "electric field gradients and quadrupole couplings", "method": {"name": "r²SCAN+U (U = 1 eV on V)", "program": "dft", "known_error": "In our tests on 74 crystals, none a known magnet or with a U, 83 quadrupole couplings lay typically 10% from the measured ones, but small ones can be far off, and in four salts with nearly degenerate d orbitals Fe's Mössbauer splittings were mostly 1.6 to 3 times too large."}, "notes": ["The gradients are for atoms at rest. Vzz is the tensor's principal value of largest size. A coupling is the size of eQVzz/h, for the isotope's tabulated quadrupole moment Q (Stone, IAEA, INDC(NDS)-0833, 2021). A site's number counts its element's sites in the structure's order.", "The gradients are those of the magnetic state, whose order, uneven filling of the orbitals or slight distortion can give a site a gradient or an asymmetry that the structure's symmetry forbids. Where it makes a site's atoms differ, the largest is given. An NQR line leaves out the hyperfine field of that order, which would split it.", "The remaining notes are on the crystal's structure and ground state.", "r²SCAN+U can choose the wrong magnetic order, or give one to a crystal that really has none."], "caution": "Some of these results are doubtful; see the notes after them.", "values": {"sites": {"V1": {"Vzz_1e21_V_per_m2": 4.96, "asymmetry": 0.69, "Vzz_axis": "at 89° to its shortest bond (to O)", "isotope": "51V", "quadrupole_coupling_size_MHz": 6.23, "highest_NQR_line_MHz": 1.27}, "V2": {"Vzz_1e21_V_per_m2": 5.67, "asymmetry": 0.14, "Vzz_axis": "at 88° to its shortest bond (to O)", "isotope": "51V", "quadrupole_coupling_size_MHz": 7.13, "highest_NQR_line_MHz": 1.52}, "V3": {"Vzz_1e21_V_per_m2": 8.54, "asymmetry": 0.56, "Vzz_axis": "towards a neighbouring O", "isotope": "51V", "quadrupole_coupling_size_MHz": 10.7, "highest_NQR_line_MHz": 2.22}, "V4": {"Vzz_1e21_V_per_m2": -5.55, "asymmetry": 0.99, "isotope": "51V", "quadrupole_coupling_size_MHz": 6.98, "highest_NQR_line_MHz": 1.34}, "O1": {"Vzz_1e21_V_per_m2": -1.98, "asymmetry": 0.91, "isotope": "17O", "quadrupole_coupling_size_MHz": 1.23, "highest_NQR_line_MHz": 0.329}, "O2": {"Vzz_1e21_V_per_m2": -1.89, "asymmetry": 0.84, "isotope": "17O", "quadrupole_coupling_size_MHz": 1.17, "highest_NQR_line_MHz": 0.318}, "O3": {"Vzz_1e21_V_per_m2": -1.94, "asymmetry": 0.27, "isotope": "17O", "quadrupole_coupling_size_MHz": 1.2, "highest_NQR_line_MHz": 0.355}, "O4": {"Vzz_1e21_V_per_m2": -1.65, "asymmetry": 0.71, "isotope": "17O", "quadrupole_coupling_size_MHz": 1.02, "highest_NQR_line_MHz": 0.283}, "F1": {"Vzz_1e21_V_per_m2": -7.81, "asymmetry": 0.42}, "F2": {"Vzz_1e21_V_per_m2": -7.97, "asymmetry": 0.48}}}, "structure": {"cell": {"a": 5.475, "b": 5.493, "c": 7.148, "alpha": 72.97, "beta": 72.11, "gamma": 72.35}, "sites": [["V", "1a", 0, 0, 0], ["V", "1b", 0, 0, 0.5], ["V", "2i", 0.2945, 0.3699, 0.1518], ["V", "2i", 0.3528, 0.3527, 0.6689], ["O", "2i", 0.0223, 0.6436, 0.1752], ["O", "2i", 0.1085, 0.1094, 0.1955], ["O", "2i", 0.3064, 0.7074, 0.5005], ["O", "2i", 0.4337, 0.439, 0.8747], ["F", "2i", 0.2332, 0.2465, 0.4601], ["F", "2i", 0.3778, 0.9584, 0.8249]], "relaxed_in": "r²SCAN+U (U = 1 eV on V)", "starting_structure": "a calculated one from the Materials Project"}, "ground_state": {"method": "r²SCAN+U", "program": "dft", "energy_above_hull_meV_per_atom": 12, "magnetic_order": "ferromagnetic"}, "notes_on_the_results": {"notes": ["By Löwdin's projections, V2's d orbitals hold 3.21 electrons, and dxy + dx²−y² − (dxz + dyz)/2 − dz² is +0.12, with z along the axis of Vzz; V3's d orbitals hold 3.17 electrons, and dxy + dx²−y² − (dxz + dyz)/2 − dz² is +0.48, with z along the axis of Vzz; V4's d orbitals hold 3.24 electrons, and dxy + dx²−y² − (dxz + dyz)/2 − dz² is −0.38, with z along the axis of Vzz. These counts move charge from anions to cations, so they compare only between sites with like neighbours, and to about 0.03 electron. A positive imbalance makes Vzz more positive, but uneven p orbitals, which aren't counted, often outweigh it.", "At O1, O2, O3, O4, F1 and F2, a coarser mesh of k-points may change the gradient by up to a quarter, or by 0.04 × 10²¹ V/m² where it is small.", "Where the asymmetry is near 1, Vzz's sign and axis say little.", "The remaining notes are on the crystal's structure and ground state.", "Another structure of this formula, one from the Materials Project in space group Pmn2_1, lies 11 meV per atom below the crystal.", "The electrons with a U may settle in several states, and this is the lowest that a search found in this cell.", "The crystal comes out as a metal with its U, which suits insulators: a U favours moments, and an order of charges or orbitals that would open a gap can be missed."]}, "run_times": {"this_property": ["r²SCAN+U single point with electric field gradients, 2 runs (18 atoms, spin-polarised): 3.1 min (480 k-points) and 5.9 min (1,120 k-points) on 16 vCPUs (Intel Xeon).", "r²SCAN+U single point (18 atoms, 480 k-points, spin-polarised): 3.1 min on 16 vCPUs (Intel Xeon).", "Together these used 3.2 vCPU-hours."]}}